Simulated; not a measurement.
{"formula": "FeCo", "space_group": "Amm2", "property": "plasma frequency and Fermi velocity", "method": {"name": "r²SCAN", "program": "The DFT code and BoltzTraP2 26.3.1", "known_error": "In our tests on 28 metals, its plasma frequencies missed the measured ones by 13% in the median and were mostly too high, most of all in the magnets Fe and FeSn, at 1.7 and 2.6 times the measured."}, "notes": ["BoltzTraP2 interpolated the bands from 1326 irreducible k-points. The sums over the Fermi surface are at 300 K, without spin–orbit coupling. The plasma frequency is Drude's, unscreened. All electrons are taken to have one mean free path λ, which isn't calculated. Correlations that make electrons heavier are left out.", "These are the figures of the magnetic order that is given, and can change much with that order.", "The remaining notes are on the crystal's structure and ground state.", "r²SCAN puts the magnetic metals Cr, Fe and Co too low in energy beside many of their compounds, so one that has been made can seem unstable, most of all where that element is among its competing phases.", "r²SCAN can give a metal moments that are too large, or that the real one lacks, and can choose the wrong order."], "structure": {"cell": {"a": 3.998, "b": 3.997, "c": 8.541}, "sites": [["Fe", "2a", 0, 0, 0], ["Fe", "2a", 0, 0, 0.3275], ["Fe", "2b", 0.5, 0, 0.5029], ["Co", "2a", 0, 0, 0.6661], ["Co", "2b", 0.5, 0, 0.1679], ["Co", "2b", 0.5, 0, 0.836]], "relaxed_in": "r²SCAN", "starting_structure": "a calculated one from the Alexandria database"}, "values": {"plasma_frequency_eV": 6.88, "rms_fermi_velocity_1e5_m_per_s": 6.17, "resistivity_times_mean_free_path_1e-16_ohm_m2": 8.27, "lowest_plasma_frequency_eV": 6.72, "highest_plasma_frequency_eV": 6.97, "resistivity_times_mean_free_path_along_best_axis_1e-16_ohm_m2": 7.72, "resistivity_times_mean_free_path_along_worst_axis_1e-16_ohm_m2": 9.44, "spin_polarisation_of_current_percent": 67}, "ground_state": {"method": "r²SCAN", "program": "dft", "energy_above_hull_meV_per_atom": 76, "magnetic_order": "ferromagnetic"}, "notes_on_the_results": {"notes": ["The plasma frequency is 6.97 eV along a, 6.96 along b and 6.72 along c, with a root mean square of 6.88.", "The resistivity times λ is 7.72 × 10⁻¹⁶ Ω m² along b, 7.85 along a and 9.44 along c, with a harmonic mean of 8.27.", "The mean plasma frequency is 6.30 eV for the majority spin and 2.77 eV for the minority spin, which add in squares. In these sums the two spins have 0.13 and 0.41 states per eV and atom, with root-mean-square velocities of 11.4 and 2.86 × 10⁵ m/s. With one relaxation time, the current's spin polarisation is 67%, in favour of the majority spin.", "The remaining notes are on the crystal's structure and ground state.", "The crystal lies 76 meV per atom above another structure of this formula, a measured one (COD 9004229) in space group Pm-3m."]}, "run_times": {"this_property": ["r²SCAN single point with band energies, 7 runs (6 atoms, 1,440 k-points, spin-polarised): from 28 s to 53 s (both of those: bands at 442 k-points) on 16 vCPUs, summing to 4.8 min.", "BoltzTraP2, band interpolation and Boltzmann transport, 3 runs (6 atoms, 10 bands): from 18 s (207 irreducible k-points) to 46 s (1,326 irreducible k-points) on 4 vCPUs (AMD EPYC), summing to 91 s.", "Together these used 83 vCPU-minutes."]}}